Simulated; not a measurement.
{"material": "amorphous Ge₁₈Te₇₂Se₁₀", "nominal_atomic_percent": {"Ge": 18.0, "Se": 10.0, "Te": 72.0}, "how_its_cells_were_made": "A learned potential (a NEP) cooled 6 melts of about 100 atoms (starting temperature 1200 K) at 0.7 K/ps, under 0.3 GPa, and another, PET-MAD, annealed them. VASP, in r²SCAN+rVV10 without spin, then relaxed each glass's atoms and volume at 0 K. The melts were cooled under a load, which was chosen to bring six trial glasses near their measured densities. So fast a quench leaves more disorder than a real glass has, and the composition may really crystallise or unmix.", "cell": "Number 5 of 5. One cell's values scatter about the glass's.", "atoms_in_the_cell": {"Ge": 18, "Se": 10, "Te": 72}, "structure": {"method": "A learned potential's quench, last relaxed in r²SCAN+rVV10 by our DFT code.", "cubic_cell_side_angstrom": 15.286, "positions_angstrom": {"Ge": [[4.59, 15.24, 1.68], [10.27, 1.48, 0.3], [14.58, 13.01, 2.07], [3.43, 9.1, 12.99], [12.34, 8.38, 10.35], [5.79, 12.53, 3.13], [8.91, 10.94, 11.87], [6.45, 10.21, 5.78], [7.84, 9.44, 8.4], [3.06, 12.08, 10.48], [8.08, 4.38, 0.19], [7.16, 0.92, 10.71], [15.21, 13.79, 9.68], [7.6, 1.63, 6.26], [5.55, 3.24, 3.71], [5.59, 2.58, 7.32], [1.38, 0.4, 0.41], [5.13, 11.12, 14.83]], "Se": [[5.69, 10.48, 1.78], [6.23, 11.18, 7.97], [14.31, 14.68, 3.75], [5.77, 9.25, 13.5], [1.31, 13.25, 11.58], [7.45, 1.82, 3.9], [3.38, 14.57, 15.04], [6.82, 7.99, 9.98], [7.52, 8.16, 6.38], [6.7, 14.13, 1.54]], "Te": [[2.54, 6.73, 13.61], [10.85, 2.21, 13.11], [15.04, 2.35, 8.84], [13.88, 2.21, 13.6], [13.39, 3.56, 6.06], [4.09, 5.82, 11.37], [5.07, 0.53, 8.94], [13.04, 4.14, 9.85], [5.9, 5.64, 14.9], [0.03, 7.94, 7.98], [9.24, 10.87, 14.56], [14.98, 9.37, 1.66], [1.39, 2.6, 14.33], [9.97, 14.48, 3.41], [12.49, 8.04, 14.36], [12.57, 8.77, 7.78], [2.54, 11.01, 14.49], [13.58, 0.37, 10.67], [12.2, 14.91, 6.99], [11.59, 1.53, 5.02], [13.0, 10.62, 13.79], [8.18, 3.42, 9.66], [6.11, 13.33, 13.76], [1.46, 14.87, 7.86], [9.0, 9.66, 2.77], [0.15, 9.04, 5.4], [1.24, 11.43, 2.83], [6.04, 4.81, 8.54], [3.37, 1.7, 11.01], [4.42, 2.55, 1.44], [1.04, 6.0, 5.02], [14.1, 5.04, 12.18], [9.72, 8.24, 15.12], [10.5, 6.55, 10.45], [5.57, 12.6, 11.12], [10.23, 6.52, 5.52], [3.42, 14.12, 3.74], [2.95, 12.53, 7.89], [9.73, 2.78, 7.22], [14.68, 7.69, 11.26], [8.72, 5.29, 2.59], [12.09, 14.18, 12.78], [9.91, 4.81, 13.63], [11.13, 8.86, 4.25], [14.91, 11.82, 6.04], [3.62, 8.61, 7.22], [2.02, 3.79, 9.98], [11.63, 10.78, 11.28], [11.28, 3.26, 1.96], [3.74, 2.66, 5.52], [1.73, 5.56, 2.39], [7.71, 1.81, 0.22], [8.5, 7.8, 11.9], [3.58, 6.03, 6.32], [2.24, 8.08, 1.33], [2.64, 9.48, 10.54], [6.18, 5.78, 3.63], [4.1, 9.79, 4.76], [12.22, 12.96, 4.83], [12.6, 5.54, 4.36], [10.1, 10.61, 8.39], [5.28, 3.83, 12.86], [1.25, 0.8, 3.03], [8.11, 11.81, 4.52], [14.81, 14.05, 14.98], [8.69, 14.36, 9.5], [13.93, 3.23, 0.95], [12.54, 11.44, 2.1], [13.88, 11.73, 8.66], [10.98, 14.32, 0.83], [7.26, 14.42, 6.81], [9.36, 13.77, 12.3]]}}, "density": {"method": "The volume that VASP's r²SCAN+rVV10 gave after the learned potential's quench.", "known_error": "It was about 4% under the measured density in 32 chalcogenide glasses and films.", "g_per_cm3": 5.25}, "thermal_conductivity": {"method": "Calculated by the harmonic theory of Allen and Feldman, in r²SCAN+rVV10 without spin, by our plane-wave PAW DFT code. That relaxed the cell's atoms again at its volume, to 0.003 eV/Å, and found its force constants by perturbation theory, at 300 eV and Γ. They were interpolated to 4×4×4 wavevectors, with the long-ranged forces of the Born charges. A mode's diffusivity sums its couplings to the others by the heat flux, and we gave that sum's delta function a Gaussian's standard deviation of 0.28 meV, which is four spacings of the lower half of the modes. The modes have Bose–Einstein statistics, and the structure is frozen at every temperature. Anharmonicity, the long free paths of sound waves, any electrons' heat and a film's interfaces are left out.", "known_error": "It usually reads low, and it failed its check on changes. For about 35 chalcogenide glasses and films at room temperature, it gave a median of about 0.75 of the measured value, and 0.6 to 1.15 for eight in ten. Most bulk selenides read about 0.7, as did Ge₂Sb₂Te₅, the best-measured film, while one laboratory's films and two Te-rich glasses mostly read high. It followed the changes among bulk Ge–Ga–Se glasses, but among like tellurides it did worse than assuming none. Other temperatures are unchecked, and many such glasses soften or crystallise below 600 K.", "at_300_k_w_per_m_k": 0.117, "along_x_y_and_z_at_300_k_w_per_m_k": [0.115, 0.114, 0.122], "by_temperature_w_per_m_k": {"100 K": 0.111, "150 K": 0.115, "200 K": 0.116, "250 K": 0.117, "300 K": 0.117, "400 K": 0.117, "500 K": 0.118, "600 K": 0.118}}, "dielectric_response": {"method": "Perturbation theory in r²SCAN+rVV10 by our DFT code, on one shifted k-point, with the ions' part from the harmonic modes at Γ. One soft mode can dominate that part in a cell.", "known_error": "These weren't checked against measurements, and defect levels in a quenched cell's gap can inflate them. In 99 chalcogenide cells the electronic constant was a median 6% above that of a method in VASP, and the static one 9%. In this cell, the program warned that the k-points may be too few for this response.", "electronic_dielectric_constant": 15.1, "static_dielectric_constant": 28.3, "mean_born_charges_e": {"Ge": 2.06, "Se": -1.48, "Te": -0.31}}, "notes_on_the_results": {"remarks": ["One melt gave no relaxation. The relaxation stalled."]}, "run_times": ["r²SCAN+rVV10 relaxation, perturbation theory with a field and Allen–Feldman sums in our DFT code (100 atoms): 3,590 s on 16 vCPUs (AMD EPYC)."]}